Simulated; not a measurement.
{"formula": "HfV2Ru5B2", "space_group": "P4/mbm", "property": "relaxed structure and formation energy", "method": {"name": "r²SCAN", "program": "dft", "known_error": "On magnetic metals in our tests, it missed measured formation enthalpies by 0.08 eV per atom and volumes by 2% on average. Its competing phases and elements may have used any of our builds. Put on one zero, their energies agreed within 0.13 meV per atom in nine of ten, but about one magnetic run in fifty ended in another state."}, "notes": ["A learned potential took the relaxation's first steps, and DFT finished it. No distortion of lower symmetry was looked for, except any that an order of spins or orbitals brings, so the crystal may be unstable against one.", "The values with spin–orbit coupling rest on a further run, with no atom moved and the spins started along c. All the others leave it out.", "The hull is built from a list of measured and predicted phases of these elements, in the same method. Most of those were relaxed by a learned potential and then loosely by DFT, which in a few left the potential's cell as it was.", "In our tests the cohesive energies of 22 transition metals missed by 0.4 eV per atom on average, and a compound carries its elements' errors in proportion.", "The states at the Fermi level are averaged over about 0.1 eV.", "A label such as Ru1 counts that element's sites, in the structure's order.", "Our list of phases has no other structure of this formula, so none was compared.", "r²SCAN can give a metal moments that are too large, or that the real one lacks, and can choose the wrong order."], "caution": "Some of these results are doubtful; see the notes after them.", "structure": {"cell": {"a": 9.29, "c": 2.985}, "sites": [["Hf", "2a", 0, 0, 0], ["V", "4g", 0.1773, 0.6773, 0], ["Ru", "2c", 0, 0.5, 0.5], ["Ru", "8j", 0.0757, 0.2195, 0.5], ["B", "4g", 0.3784, 0.8784, 0]], "relaxed_in": "r²SCAN", "before_relaxation": {"source": "a guess, made by putting other elements into a known structure and scaling its cell", "space_group": "P4/mbm", "cell": {"a": 9.308, "c": 3.006}, "sites": [["Hf", "2a", 0, 0, 0], ["V", "4g", 0.1772, 0.6772, 0], ["Ru", "2c", 0, 0.5, 0.5], ["Ru", "8j", 0.0703, 0.2161, 0.5], ["B", "4g", 0.3762, 0.8762, 0]]}}, "values": {"formation_energy_eV_per_atom": -0.376, "energy_above_hull_meV_per_atom": 205, "cohesive_energy_eV_per_atom": 6.33, "band_gap_eV": 0.0, "states_at_fermi_level_per_eV_per_atom": 0.25, "unenhanced_sommerfeld_coefficient_mJ_per_K2_per_mol_of_atoms": 0.6, "density_g_per_cm3": 10.41, "volume_Å3_per_atom": 12.88, "magnetic_order": "antiferromagnetic", "kind_of_order_is_decided_in_this_method": false, "net_moment_μB_per_formula_unit": 0.0, "formation_energy_with_spin_orbit_eV_per_atom": -0.377, "band_gap_with_spin_orbit_eV": 0.0, "states_at_fermi_level_with_spin_orbit_per_eV_per_atom": 0.26, "dimensions_of_bonding": 3, "is_polar": false, "nearest_neighbours_Å": {"Ru–B": 2.14, "Hf–Ru": 2.62, "V–B": 2.64}, "neighbours": {"Hf": "8 Ru at 2.62 Å, 2 Hf at 2.99 Å and 4 V at 3.42 Å", "V": "3 B (1 at 2.64 and 2 at 2.82 Å), 10 Ru (6 at 2.77 and 4 at 2.94 Å), 2 V at 2.99 Å and 2 Hf at 3.42 Å", "Ru1": "4 B at 2.19 Å, 6 Ru (4 at 2.70 and 2 at 2.99 Å) and 4 V at 2.77 Å", "Ru2": "2 B at 2.14 Å (88° apart), 2 Hf at 2.62 Å, 6 Ru at 2.69 to 3.05 Å and 4 V (2 at 2.77 and 2 at 2.94 Å)", "B": "6 Ru (4 at 2.14 and 2 at 2.19 Å) and 3 V (1 at 2.64 and 2 at 2.82 Å)"}, "lowest_mixture_of_other_formulas": [{"formula": "Hf2VRu5B2", "space_group": "P4/mbm", "share_of_atoms": 0.5, "formation_energy_eV_per_atom": -0.718, "structure_is_from": "Alexandria"}, {"formula": "VB", "space_group": "Cmcm", "share_of_atoms": 0.2, "formation_energy_eV_per_atom": -0.917, "structure_is_from": "the Materials Project"}, {"formula": "Ru", "share_of_atoms": 0.167}, {"formula": "V3Ru5", "space_group": "Pbam", "share_of_atoms": 0.133, "formation_energy_eV_per_atom": -0.29, "structure_is_by_analogy": true}], "energy_above_that_mixture_meV_per_atom": 205}, "notes_on_the_results": {"notes": ["The formation energy is relative to hcp Hf, bcc V, hcp Ru and α-rhombohedral B.", "The magnetic order is undecided, since the lowest states are too close to rank with confidence.", "Its electrons could fill whole bands, but these overlap the next by at least 0.99 eV."]}, "run_times": {"relaxation_and_ground_state": ["The learned potential PET-OMat, first guess at the structure, which DFT may not use (20 atoms): 9 s on 4 vCPUs (AMD EPYC).", "r²SCAN single point, 4 runs (20 atoms): from 10 s (126 k-points, light settings) to 42 s (126 k-points, spin-polarised, light settings) on 4 vCPUs, summing to 83 s.", "r²SCAN single point, 12 runs (spin-polarised): from 8 s (20 atoms, 126 k-points, light settings) to 78 s (40 atoms, 72 k-points, light settings) on 16 vCPUs, summing to 7.2 min.", "r²SCAN relaxation, 3 runs (20 atoms, spin-polarised): from 21 s (144 k-points, 5 steps) to 2.0 min (352 k-points, 4 steps) on 16 vCPUs, summing to 3.4 min.", "r²SCAN single point, 3 runs (40 atoms, spin-polarised, light settings): from 38 s (81 k-points) to 2.0 min (72 k-points) on 16 vCPUs, summing to 3.4 min.", "r²SCAN single point with band energies (20 atoms, 352 k-points, bands at 174 k-points, spin-polarised): 80 s on 16 vCPUs (AMD EPYC).", "r²SCAN single point with density of states (20 atoms, 108 k-points, 864-point k-mesh for the density of states, spin-polarised): 44 s on 16 vCPUs (AMD EPYC).", "r²SCAN+SOC single point with density of states (20 atoms, 108 k-points, 864-point k-mesh for the density of states): 3.3 min on 16 vCPUs (Intel Xeon).", "Together these used 5.2 vCPU-hours."]}}